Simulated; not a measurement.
{"formula": "PdPt2B2", "space_group": "Cc", "property": "orbital make-up of the electronic states", "method": {"name": "r²SCAN, with Löwdin's projections of the states", "program": "our DFT code", "known_error": "In our tests on 61 crystals, our DFT code and VASP agreed within 0.05 eV on a centre and 1 point on a share nine times in ten, but another choice of orbitals often changes a share by 10 to 60% of itself, and typically moves a centre by 0.1 eV, or by 0.3 for an early metal's d and 0.7 for a metal's p."}, "notes": ["Our DFT code projects the states on free atoms' orbitals, made orthogonal by Löwdin's method, and our own script averages over energy, so counts and shares are approximate.", "A shell's centre is the mean energy of the middle 80% of its filled states, over all its element's atoms, and its marks are the means around their 10% and 90% points. Its count includes its share of the bonds, so a formally empty shell has one too.", "Energies are from the Fermi level, and states are counted down to −12 eV, or −17 for B 2p. A shell may have gaps between its marks, so its centre is a mean and needn't be a level. Weight in a distant band can pull a mark far out, and the centre too.", "Densities of states are of both spins, and are converged to about 5%, except beside narrow peaks and in dips. Those at the Fermi level are averaged over about 0.1 eV, so beside a steep edge they take in its tail.", "The rest of the states lies in shells that aren't named, such as most elements' outer s, or in no orbital, as between the atoms. Most metals' empty p shells aren't projected on, so their neighbours' counts and shares take in part of that weight.", "These states are calculated without spin–orbit coupling, which would split Pt 5d."], "structure": {"cell": {"a": 8.961, "b": 5.848, "c": 5.322, "beta": 118.82}, "sites": [["Pd", "4a", 0, 0.0831, 0], ["Pt", "4a", 0.1646, 0.4255, 0.8307], ["Pt", "4a", 0.323, 0.0914, 0.6425], ["B", "4a", 0.0669, 0.2596, 0.4251], ["B", "4a", 0.2598, 0.2453, 0.2254]], "relaxed_in": "r²SCAN", "starting_structure": "a calculated one from the Alexandria database"}, "values": {"filled_shells": {"Pd 4d": {"electrons_per_atom": 9.1, "centre_eV": -4.21, "lower_mark_eV": -7.0, "upper_mark_eV": -2.3}, "Pt 5d": {"electrons_per_atom": 8.8, "centre_eV": -4.76, "lower_mark_eV": -7.8, "upper_mark_eV": -2.4}, "B 2p": {"electrons_per_atom": 2.4, "centre_eV": -5.67, "lower_mark_eV": -8.6, "upper_mark_eV": -1.8}}, "states_at_the_fermi_level_per_eV_per_atom": 0.14, "mean_states_per_eV_per_atom_in_ranges_from_the_fermi_level": {"−1.5 to 0 eV": 0.18, "−0.3 to 0 eV": 0.13, "0 to 0.3 eV": 0.15, "0 to 1.5 eV": 0.33}, "shares_at_the_fermi_level_percent": {"B 2p": 30, "Pt 5d": 29, "Pd 4d": 14, "the rest": 26}, "states_at_the_fermi_level_per_eV_per_atom_of_its_element": {"Pd 4d": 0.098, "Pt 5d": 0.099, "B 2p": 0.1}}, "ground_state": {"method": "r²SCAN", "program": "our DFT code", "energy_above_hull_meV_per_atom": 42, "magnetic_order": "none"}, "notes_on_the_results": {"notes": ["Within 1.5 eV of the Fermi level the density of states, per eV and atom and averaged over about 0.1 eV, is highest (0.51) at the upper end of that range. Within 1.5 eV of the Fermi level it is lowest (0.12) at −0.35 eV."]}, "run_times": {"this_property": ["Our DFT code, r²SCAN single point with density of states (10 atoms, 8×8×8 k-mesh, 14×14×14 k-mesh for the density of states): 61 s on 16 vCPUs (Intel Xeon)."]}}